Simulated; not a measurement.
{"formula": "Pb4V2O4(Se2O5)(SeO3)4", "space_group": "Fdd2", "property": "relaxed structure and ground state", "method": {"name": "optB86b-vdW", "program": "VASP 6.6.1", "in_general": "The crystal is relaxed with density functional theory in VASP, a plane-wave PAW code, using optB86b-vdW, a nonlocal van der Waals functional, with spin. DFT starts from a learned potential's guess (PET-MAD or PET-OMat) where that lies near the starting structure, and from the starting structure too where the guess goes far. A few collinear magnetic orders are tried wherever a moment survives, and the relaxation keeps the starting symmetry unless such an order lowers it. All this is at 0 K, for perfectly ordered crystals, without zero-point energy, spin–orbit coupling or a Hubbard U. VASP gives the energies, forces and stresses, and our own optimiser moves the atoms and the cell, with the stress corrected for the finite cutoff.", "caveats": ["Spin–orbit coupling, which is left out, may narrow this gap. In our tests on 186 insulators with lead, pooled over methods from PBE and r²SCAN to hybrids and G₀W₀, it took 0.3 eV off the gap in the median, and up to 1.4."]}, "values": {"volume_Å3_per_atom": 15.0, "density_g_per_cm3": 5.84, "formation_energy_eV_per_atom": -1.36, "band_gap_eV": 2.25, "least_direct_gap_eV": 2.27, "magnetic_order": "none"}, "structure": {"cell": {"a": 12.317, "b": 24.775, "c": 12.979}, "sites": [["Pb", "16b", 0.1063, 0.2129, 0], ["Pb", "16b", 0.1201, 0.1315, 0.7241], ["V", "16b", 0.1088, 0.1325, 0.2574], ["Se", "16b", 0.0989, 0.058, 0.965], ["Se", "16b", 0.1077, 0.4521, 0.7258], ["Se", "16b", 0.1189, 0.0316, 0.5045], ["O", "8a", 0, 0, 0.4397], ["O", "16b", 0.0172, 0.4279, 0.539], ["O", "16b", 0.0268, 0.4059, 0.7942], ["O", "16b", 0.0455, 0.2122, 0.5662], ["O", "16b", 0.0488, 0.0555, 0.841], ["O", "16b", 0.0565, 0.0583, 0.6109], ["O", "16b", 0.0597, 0.1695, 0.1626], ["O", "16b", 0.0648, 0.2273, 0.8033], ["O", "16b", 0.0689, 0.1563, 0.3983], ["O", "16b", 0.0735, 0.3304, 0.4597], ["O", "16b", 0.0841, 0.3692, 0.2086]], "relaxed_in": "optB86b-vdW", "starting_structure": "a measured one from the Crystallography Open Database", "before_relaxation": {"space_group": "Fdd2", "cell": {"a": 12.215, "b": 25.029, "c": 13.015}, "sites": [["Pb", "16b", 0.1076, 0.2117, 0], ["Pb", "16b", 0.1216, 0.1295, 0.722], ["V", "16b", 0.1074, 0.1321, 0.2568], ["Se", "16b", 0.0979, 0.0598, 0.9608], ["Se", "16b", 0.1096, 0.4501, 0.7256], ["Se", "16b", 0.118, 0.0287, 0.5089], ["O", "8a", 0, 0, 0.4459], ["O", "16b", 0.0154, 0.427, 0.5333], ["O", "16b", 0.0303, 0.4059, 0.7921], ["O", "16b", 0.0435, 0.2107, 0.5601], ["O", "16b", 0.0477, 0.0562, 0.8403], ["O", "16b", 0.0582, 0.0557, 0.6135], ["O", "16b", 0.0593, 0.1678, 0.1602], ["O", "16b", 0.0693, 0.2258, 0.8046], ["O", "16b", 0.0697, 0.1571, 0.3961], ["O", "16b", 0.0772, 0.3317, 0.4604], ["O", "16b", 0.0874, 0.3697, 0.2046]]}}, "measured": ["Measured at an unlisted temperature: a = 12.215 Å, b = 25.029 Å and c = 13.015 Å (Yeon et al., Inorganic Chemistry, 2011; COD 4327891). The relaxed volume is 0.5% smaller. In the measured cell, the relaxed fractional coordinates put every atom within 0.11 Å of its measured place. One Se atom's 3 nearest O in the measured crystal lie at a mean of 1.69 Å, and in the relaxed one the same atoms lie at a mean of 1.74 Å. Either the calculation or the measurement may be at fault, since published coordinates are often much less sure than the cell."], "notes_on_the_results": {"notes": ["Relaxed Pb₄V₂O₄(Se₂O₅)(SeO₃)₄: space group Fdd2, 66 atoms in the primitive cell, 15.00 Å³ per atom, 5.84 g/cm³", "Neighbours: Pb1 has 7 O at 2.44 to 2.83 Å [2 more O at 3.10 to 3.16 Å]. Pb2 has 7 O at 2.46 to 3.01 Å [1 more O at 3.11 Å]. V has 5 O (2 at 1.65 to 1.66 and 3 at 1.94 to 1.98 Å, the nearest two 110° apart). Se1, Se2 and Se3 have 3 O at 1.69 to 1.86 Å [SeO₃ trigonal pyramid]. O1 has 2 Se at 1.86 Å (126° apart). O2 has 1 Se at 1.76 Å and 1 V at 1.94 Å (Se–O–V 130°). O3 and O9 have 1 Se at 1.76 Å, 1 V at 1.98 Å (Se–O–V 126 to 132°) and 1 Pb at 2.73 to 2.80 Å. O4 has 1 Se at 1.69 Å and 2 Pb at 2.77 and 3.01 Å. O5 has 1 Se at 1.73 Å and 3 Pb (1 at 2.57, 1 at 2.69 and 1 at 2.83 Å). O6 has 1 Se at 1.71 Å and 1 Pb at 2.46 Å (Se–O–Pb 129°). O7 and O10 have 1 V at 1.65 to 1.66 Å and 1 Pb at 2.44 to 2.52 Å (V–O–Pb 134 to 144°). O8 and O11 have 1 Se at 1.70 to 1.73 Å and 2 Pb at 2.49 to 2.67 Å. The shortest Pb–V distance is 3.86 Å and Pb–Pb 3.99 Å.", "DFT ends in this structure both from the starting structure and from a learned potential's guess.", "Formation energy: −1.360 eV per atom, from fcc Pb (space group Fm-3m), bcc V (space group Im-3m), trigonal Se (space group P3_121) and O₂ molecules.", "Magnetism: no moments survive from a start with parallel spins.", "Band gap (optB86b-vdW): 2.25 eV, indirect, from Γ to a point near k = (0.55, 0, 0). At their nearest, the two edges' k-points lie 0.28 Å⁻¹ apart. The least direct gap is 2.27 eV, at a point near k = (0.27, 0, 0). Spin–orbit coupling, which is left out, may narrow this gap. In our tests on 186 insulators with lead, pooled over methods from PBE and r²SCAN to hybrids and G₀W₀, it took 0.3 eV off the gap in the median, and up to 1.4. Here k is in the reciprocal axes of the conventional cell."]}, "run_times": {"this_calculation": ["The learned potential PET-OMat, first guess at the structure, which DFT may not use (66 atoms): 19 s on 4 vCPUs (Intel Xeon).", "VASP, optB86b-vdW single point, 3 runs (66 atoms): from 12 min (9 k-points, spin-polarised, light settings) to 23 min (32 k-points) on 32 vCPUs, summing to 55 min.", "The learned potential PET-OMat, finite-difference Hessian to precondition DFT's relaxation, 2 runs (66 atoms): 19 s each on 4 vCPUs (Intel Xeon).", "VASP, optB86b-vdW relaxation, 2 runs (66 atoms, 9 k-points): 79 min (9 steps) and 89 min (8 steps) on 32 vCPUs (AMD EPYC).", "VASP, optB86b-vdW single point with band energies (66 atoms, 9 k-points, bands at 53 k-points): 82 min on 32 vCPUs (AMD EPYC).", "Together these used 163 vCPU-hours."]}}